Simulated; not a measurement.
{"series": "Selective deposition: a layer of BuNH₂ [butylamine] on each surface", "what_changes": "the surface", "about": "These values are gathered from the members' own records, and the series may have further members that aren't given here. A pair of members is compared in the methods that have both. The methods disagree on it if two put it in opposite orders, each by more than any stated margin, and it's otherwise too close to tell if one is within that margin. Signs are counted likewise. A percentage is null where the mean size is within the margin. Agreement between methods doesn't show that they're right.", "quantities": [{"quantity": "the energy of adding the first molecule, in eV", "methods_and_checks": [{"for": ["amorphous Al₂O₃ with 7.2 OH per nm²", "amorphous HfO₂ with 6.7 OH per nm²", "amorphous SiO₂ with 4.1 OH per nm²", "amorphous Si₃N₄ with 4.3 NH₂ and 4.3 NH per nm²", "methylated amorphous SiO₂ (a model of SiOCH), with 2.8 Si–CH₃ and 1.4 OH per nm²"], "about": "Plane-wave PAW DFT on slabs in the DFT code, with no zero-point terms. Learned potentials proposed the packings, r²SCAN+rVV10 relaxed them, and any other method is a single point on those. Each energy is that of its own equation, and the full layer is by our own criterion. A lower packing may exist. This method's transition states missed our check against measurements: r²SCAN+rVV10 put 18 of 19, mostly of small molecules on silicon and metals, lower against the gas than experiments do, and was off by 0.38 eV on average (76% of their mean size, or 3.7 decades in a rate at 250 °C), and rev-vdW-DF2 by 0.30 eV (59%). A second check judged r²SCAN+rVV10's mean errors by pass marks that we fixed beforehand. Its measurements are mostly of small molecules, and its desorptions mostly of weakly bound ones, near 200 K. The 55 free-energy barriers to desorption from metals were 22% off, mostly too high, which passes, but is no better than guessing one value for all (rev-vdW-DF2 was 30% off, mostly too low, and misses). Without Au and Ag r²SCAN+rVV10's error is 32%, which would miss. The 31 on bare oxides and graphite were 18% off, which passes (rev-vdW-DF2 was 29% off, and misses). The 20 prefactors of desorption were 1.5 decades off, mostly too high, which only just passes, but is no better than guessing one value for all. The 16 free-energy barriers to a first reaction on metals were 26% off, mostly too low, which misses (rev-vdW-DF2 was 26% off, mostly too low, and misses). The 14 free-energy barriers to a layer's decomposition on metals were 51% off, mostly too high, which misses, and is no better than guessing one value for all (rev-vdW-DF2 was 50% off, and misses). The worst was four times too high, in a perfect layer that left its fragments no free site, and 3 more layers gave no value. The 10 chances that a precursor reacts at a collision were 4.2 decades off, too high in 8, which misses, and is no better than guessing one value for all (rev-vdW-DF2 was 4.0 decades off, too high in 8, and misses). About half of those references are our estimates from the dose that saturates a face, whereas the calculation is for its best site. The 12 chances that H₂ or CH₄ reacts at a collision with a metal were 1.6 decades off, too high in 12, which passes (rev-vdW-DF2 was 1.0 decades off, too high in 10, and passes). The 43 full layers' densities were 27% off, which misses. On metals the outcome was right for 42 of 43 molecules that react on heating, and 18 of 27 that leave whole, which misses. Another 5 of its slowest cases hadn't ended. No rate was checked for a precursor of Mo, Ru or Hf, on a native oxide, or for any precursor on a layer. These are calculated steps on ideal slabs, and no forecast of whether or where a film grows, even where the methods agree. A rule that we built on such steps called 22 of 50 published cases of selective deposition rightly (44%), where always saying “no selectivity” gets 25."}, {"for": ["bare Cu(111)", "bare Mo(110)", "bare Ru(0001)", "bare TiN(100)", "bare W(110)"], "about": "Plane-wave PAW DFT on slabs in the DFT code, with no zero-point terms. Learned potentials proposed the packings, r²SCAN+rVV10 relaxed them, and any other method is a single point on those. Each energy is that of its own equation, and the full layer is by our own criterion. A lower packing may exist. This method's transition states missed our check against measurements: r²SCAN+rVV10 put 18 of 19, mostly of small molecules on silicon and metals, lower against the gas than experiments do, and was off by 0.38 eV on average (76% of their mean size, or 3.7 decades in a rate at 250 °C), and rev-vdW-DF2 by 0.30 eV (59%). A second check judged r²SCAN+rVV10's mean errors by pass marks that we fixed beforehand. Its measurements are mostly of small molecules, and its desorptions mostly of weakly bound ones, near 200 K. The 55 free-energy barriers to desorption from metals were 22% off, mostly too high, which passes, but is no better than guessing one value for all (rev-vdW-DF2 was 30% off, mostly too low, and misses). Without Au and Ag r²SCAN+rVV10's error is 32%, which would miss. The 31 on bare oxides and graphite were 18% off, which passes (rev-vdW-DF2 was 29% off, and misses). The 20 prefactors of desorption were 1.5 decades off, mostly too high, which only just passes, but is no better than guessing one value for all. The 16 free-energy barriers to a first reaction on metals were 26% off, mostly too low, which misses (rev-vdW-DF2 was 26% off, mostly too low, and misses). The 14 free-energy barriers to a layer's decomposition on metals were 51% off, mostly too high, which misses, and is no better than guessing one value for all (rev-vdW-DF2 was 50% off, and misses). The worst was four times too high, in a perfect layer that left its fragments no free site, and 3 more layers gave no value. The 10 chances that a precursor reacts at a collision were 4.2 decades off, too high in 8, which misses, and is no better than guessing one value for all (rev-vdW-DF2 was 4.0 decades off, too high in 8, and misses). About half of those references are our estimates from the dose that saturates a face, whereas the calculation is for its best site. The 12 chances that H₂ or CH₄ reacts at a collision with a metal were 1.6 decades off, too high in 12, which passes (rev-vdW-DF2 was 1.0 decades off, too high in 10, and passes). The 43 full layers' densities were 27% off, which misses. On metals the outcome was right for 42 of 43 molecules that react on heating, and 18 of 27 that leave whole, which misses. Another 5 of its slowest cases hadn't ended. No rate was checked for a precursor of Mo, Ru or Hf, on a native oxide, or for any precursor on a layer. The agreement is also counted without RPBE, for lack of a dispersion term. These are calculated steps on ideal slabs, and no forecast of whether or where a film grows, even where the methods agree. A rule that we built on such steps called 22 of 50 published cases of selective deposition rightly (44%), where always saying “no selectivity” gets 25."}], "members": [{"member": "amorphous Al₂O₃ with 7.2 OH per nm²", "note": "BuNH₂ + OH* → C₄H₁₀N* + H₂O, up to 3.6 per nm². Its own record lists a doubt.", "r²SCAN+rVV10": 0.06, "rev-vdW-DF2": 0.01, "optB88-vdW": -0.12, "HSE06-D3(BJ)": -0.05, "ωB97M-V": -0.03}, {"member": "amorphous HfO₂ with 6.7 OH per nm²", "note": "BuNH₂ + OH* → C₄H₁₀N* + H₂O, up to 4.2 per nm². Its own record lists a doubt.", "r²SCAN+rVV10": 0.34, "rev-vdW-DF2": 0.33, "optB88-vdW": 0.23, "HSE06-D3(BJ)": 0.18, "ωB97M-V": 0.29}, {"member": "amorphous SiO₂ with 4.1 OH per nm²", "note": "BuNH₂ + OH* → C₄H₁₀N* + H₂O, up to 3.4 per nm². Its own record lists a doubt.", "r²SCAN+rVV10": 0.05, "rev-vdW-DF2": -0.01, "optB88-vdW": -0.17, "HSE06-D3(BJ)": -0.09, "ωB97M-V": -0.04}, {"member": "bare Cu(111)", "note": "BuNH₂ → C₄H₁₀N* + ½ H₂ (scission of its N–H bond), up to 6.1 per nm². Its own record lists a doubt.", "r²SCAN+rVV10": -0.4, "rev-vdW-DF2": -0.15, "optB88-vdW": -0.24, "RPBE": 0.94}, {"member": "bare Mo(110)", "note": "BuNH₂ → C₄H₁₀N* + ½ H₂ (scission of its N–H bond), up to 5.9 per nm².", "r²SCAN+rVV10": -1.77, "rev-vdW-DF2": -1.66, "optB88-vdW": -1.71, "RPBE": -0.5}, {"member": "bare Ru(0001)", "note": "BuNH₂ → C₄H₁₀N* + ½ H₂ (scission of one of its C–H bonds), up to 2.5 per nm².", "r²SCAN+rVV10": -1.46, "rev-vdW-DF2": -1.25, "optB88-vdW": -1.18, "RPBE": 0.3}, {"member": "bare TiN(100)", "note": "BuNH₂ → C₄H₁₀N* + ½ H₂ (scission of its N–H bond at the face's N), up to 5.6 per nm². Its own record lists a doubt.", "r²SCAN+rVV10": -0.93, "rev-vdW-DF2": -0.72, "optB88-vdW": -0.91, "RPBE": 0.26}, {"member": "bare W(110)", "note": "BuNH₂ → C₄H₁₀N* + ½ H₂ (scission of its N–H bond), up to 6.1 per nm². Its own record lists a doubt.", "r²SCAN+rVV10": -1.8, "rev-vdW-DF2": -1.68, "optB88-vdW": -1.74, "RPBE": -0.56}, {"member": "methylated amorphous SiO₂ (a model of SiOCH), with 2.8 Si–CH₃ and 1.4 OH per nm²", "note": "BuNH₂ + OH* → C₄H₁₀N* + H₂O, up to 0.7 per nm². Its own record lists a doubt.", "r²SCAN+rVV10": 0.1, "rev-vdW-DF2": 0.07, "optB88-vdW": -0.1, "HSE06-D3(BJ)": -0.03, "ωB97M-V": -0.01}]}, {"quantity": "the mean energy of adding a molecule, up to the full layer, in eV", "methods_and_checks": [{"for": ["amorphous Al₂O₃ with 7.2 OH per nm²", "amorphous HfO₂ with 6.7 OH per nm²", "amorphous SiO₂ with 4.1 OH per nm²", "amorphous Si₃N₄ with 4.3 NH₂ and 4.3 NH per nm²", "methylated amorphous SiO₂ (a model of SiOCH), with 2.8 Si–CH₃ and 1.4 OH per nm²"], "about": "Plane-wave PAW DFT on slabs in the DFT code, with no zero-point terms. Learned potentials proposed the packings, r²SCAN+rVV10 relaxed them, and any other method is a single point on those. Each energy is that of its own equation, and the full layer is by our own criterion. A lower packing may exist. This method's transition states missed our check against measurements: r²SCAN+rVV10 put 18 of 19, mostly of small molecules on silicon and metals, lower against the gas than experiments do, and was off by 0.38 eV on average (76% of their mean size, or 3.7 decades in a rate at 250 °C), and rev-vdW-DF2 by 0.30 eV (59%). A second check judged r²SCAN+rVV10's mean errors by pass marks that we fixed beforehand. Its measurements are mostly of small molecules, and its desorptions mostly of weakly bound ones, near 200 K. The 55 free-energy barriers to desorption from metals were 22% off, mostly too high, which passes, but is no better than guessing one value for all (rev-vdW-DF2 was 30% off, mostly too low, and misses). Without Au and Ag r²SCAN+rVV10's error is 32%, which would miss. The 31 on bare oxides and graphite were 18% off, which passes (rev-vdW-DF2 was 29% off, and misses). The 20 prefactors of desorption were 1.5 decades off, mostly too high, which only just passes, but is no better than guessing one value for all. The 16 free-energy barriers to a first reaction on metals were 26% off, mostly too low, which misses (rev-vdW-DF2 was 26% off, mostly too low, and misses). The 14 free-energy barriers to a layer's decomposition on metals were 51% off, mostly too high, which misses, and is no better than guessing one value for all (rev-vdW-DF2 was 50% off, and misses). The worst was four times too high, in a perfect layer that left its fragments no free site, and 3 more layers gave no value. The 10 chances that a precursor reacts at a collision were 4.2 decades off, too high in 8, which misses, and is no better than guessing one value for all (rev-vdW-DF2 was 4.0 decades off, too high in 8, and misses). About half of those references are our estimates from the dose that saturates a face, whereas the calculation is for its best site. The 12 chances that H₂ or CH₄ reacts at a collision with a metal were 1.6 decades off, too high in 12, which passes (rev-vdW-DF2 was 1.0 decades off, too high in 10, and passes). The 43 full layers' densities were 27% off, which misses. On metals the outcome was right for 42 of 43 molecules that react on heating, and 18 of 27 that leave whole, which misses. Another 5 of its slowest cases hadn't ended. No rate was checked for a precursor of Mo, Ru or Hf, on a native oxide, or for any precursor on a layer. These are calculated steps on ideal slabs, and no forecast of whether or where a film grows, even where the methods agree. A rule that we built on such steps called 22 of 50 published cases of selective deposition rightly (44%), where always saying “no selectivity” gets 25."}, {"for": ["bare Cu(111)", "bare Mo(110)", "bare Ru(0001)", "bare TiN(100)", "bare W(110)"], "about": "Plane-wave PAW DFT on slabs in the DFT code, with no zero-point terms. Learned potentials proposed the packings, r²SCAN+rVV10 relaxed them, and any other method is a single point on those. Each energy is that of its own equation, and the full layer is by our own criterion. A lower packing may exist. This method's transition states missed our check against measurements: r²SCAN+rVV10 put 18 of 19, mostly of small molecules on silicon and metals, lower against the gas than experiments do, and was off by 0.38 eV on average (76% of their mean size, or 3.7 decades in a rate at 250 °C), and rev-vdW-DF2 by 0.30 eV (59%). A second check judged r²SCAN+rVV10's mean errors by pass marks that we fixed beforehand. Its measurements are mostly of small molecules, and its desorptions mostly of weakly bound ones, near 200 K. The 55 free-energy barriers to desorption from metals were 22% off, mostly too high, which passes, but is no better than guessing one value for all (rev-vdW-DF2 was 30% off, mostly too low, and misses). Without Au and Ag r²SCAN+rVV10's error is 32%, which would miss. The 31 on bare oxides and graphite were 18% off, which passes (rev-vdW-DF2 was 29% off, and misses). The 20 prefactors of desorption were 1.5 decades off, mostly too high, which only just passes, but is no better than guessing one value for all. The 16 free-energy barriers to a first reaction on metals were 26% off, mostly too low, which misses (rev-vdW-DF2 was 26% off, mostly too low, and misses). The 14 free-energy barriers to a layer's decomposition on metals were 51% off, mostly too high, which misses, and is no better than guessing one value for all (rev-vdW-DF2 was 50% off, and misses). The worst was four times too high, in a perfect layer that left its fragments no free site, and 3 more layers gave no value. The 10 chances that a precursor reacts at a collision were 4.2 decades off, too high in 8, which misses, and is no better than guessing one value for all (rev-vdW-DF2 was 4.0 decades off, too high in 8, and misses). About half of those references are our estimates from the dose that saturates a face, whereas the calculation is for its best site. The 12 chances that H₂ or CH₄ reacts at a collision with a metal were 1.6 decades off, too high in 12, which passes (rev-vdW-DF2 was 1.0 decades off, too high in 10, and passes). The 43 full layers' densities were 27% off, which misses. On metals the outcome was right for 42 of 43 molecules that react on heating, and 18 of 27 that leave whole, which misses. Another 5 of its slowest cases hadn't ended. No rate was checked for a precursor of Mo, Ru or Hf, on a native oxide, or for any precursor on a layer. The agreement is also counted without RPBE, for lack of a dispersion term. These are calculated steps on ideal slabs, and no forecast of whether or where a film grows, even where the methods agree. A rule that we built on such steps called 22 of 50 published cases of selective deposition rightly (44%), where always saying “no selectivity” gets 25."}], "members": [{"member": "amorphous Al₂O₃ with 7.2 OH per nm²", "note": "BuNH₂ + OH* → C₄H₁₀N* + H₂O, up to 3.6 per nm². Its own record lists a doubt.", "r²SCAN+rVV10": 0.06, "rev-vdW-DF2": 0.07, "optB88-vdW": -0.08, "HSE06-D3(BJ)": -0.06, "ωB97M-V": -0.04}, {"member": "amorphous HfO₂ with 6.7 OH per nm²", "note": "BuNH₂ + OH* → C₄H₁₀N* + H₂O, up to 4.2 per nm². Its own record lists a doubt.", "r²SCAN+rVV10": 0.39, "rev-vdW-DF2": 0.39, "optB88-vdW": 0.26, "HSE06-D3(BJ)": 0.26, "ωB97M-V": 0.29}, {"member": "amorphous SiO₂ with 4.1 OH per nm²", "note": "BuNH₂ + OH* → C₄H₁₀N* + H₂O, up to 3.4 per nm². Its own record lists a doubt.", "r²SCAN+rVV10": 0.21, "rev-vdW-DF2": 0.16, "optB88-vdW": 0.02, "HSE06-D3(BJ)": 0.11, "ωB97M-V": 0.11}, {"member": "bare Cu(111)", "note": "BuNH₂ → C₄H₁₀N* + ½ H₂ (scission of its N–H bond), up to 6.1 per nm². Its own record lists a doubt.", "r²SCAN+rVV10": -0.33, "rev-vdW-DF2": -0.13, "optB88-vdW": -0.3, "RPBE": 1.19}, {"member": "bare Mo(110)", "note": "BuNH₂ → C₄H₁₀N* + ½ H₂ (scission of its N–H bond), up to 5.9 per nm².", "r²SCAN+rVV10": -1.55, "rev-vdW-DF2": -1.46, "optB88-vdW": -1.61, "RPBE": -0.06}, {"member": "bare Ru(0001)", "note": "BuNH₂ → C₄H₁₀N* + ½ H₂ (scission of one of its C–H bonds), up to 2.5 per nm².", "r²SCAN+rVV10": -1.12, "rev-vdW-DF2": -0.93, "optB88-vdW": -0.96, "RPBE": 0.7}, {"member": "bare TiN(100)", "note": "BuNH₂ → C₄H₁₀N* + ½ H₂ (scission of its N–H bond at the face's N), up to 5.6 per nm². Its own record lists a doubt.", "r²SCAN+rVV10": -0.99, "rev-vdW-DF2": -0.8, "optB88-vdW": -1.07, "RPBE": 0.35}, {"member": "bare W(110)", "note": "BuNH₂ → C₄H₁₀N* + ½ H₂ (scission of its N–H bond), up to 6.1 per nm². Its own record lists a doubt.", "r²SCAN+rVV10": -1.59, "rev-vdW-DF2": -1.48, "optB88-vdW": -1.62, "RPBE": 0.01}, {"member": "methylated amorphous SiO₂ (a model of SiOCH), with 2.8 Si–CH₃ and 1.4 OH per nm²", "note": "BuNH₂ + OH* → C₄H₁₀N* + H₂O, up to 0.7 per nm². Its own record lists a doubt.", "r²SCAN+rVV10": 0.1, "rev-vdW-DF2": 0.07, "optB88-vdW": -0.1, "HSE06-D3(BJ)": -0.03, "ωB97M-V": -0.01}]}]}